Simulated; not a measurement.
{"formula": "Mg2Co12As7", "space_group": "P-6", "property": "plasma frequency and Fermi velocity", "method": {"name": "r²SCAN", "program": "The DFT code and BoltzTraP2 26.3.1", "known_error": "In our tests on 28 metals, its plasma frequencies missed the measured ones by 13% in the median and were mostly too high, most of all in the magnets Fe and FeSn, at 1.7 and 2.6 times the measured."}, "notes": ["BoltzTraP2 interpolated the bands from 234 irreducible k-points. The sums over the Fermi surface are at 300 K, without spin–orbit coupling. The plasma frequency is Drude's, unscreened. All electrons are taken to have one mean free path λ, which isn't calculated. Correlations that make electrons heavier are left out.", "These are the figures of the magnetic order that is given, and can change much with that order.", "The remaining notes are on the crystal's structure and ground state.", "r²SCAN puts the magnetic metals Cr, Fe and Co too low in energy beside many of their compounds, so one that has been made can seem unstable, most of all where that element is among its competing phases.", "r²SCAN can give a metal moments that are too large, or that the real one lacks, and can choose the wrong order."], "caution": "The crystal's structure or ground state is in some doubt; see the notes after the results.", "values": {"plasma_frequency_eV": 1.49, "rms_fermi_velocity_1e5_m_per_s": 2.18, "resistivity_times_mean_free_path_1e-16_ohm_m2": 53.3, "lowest_plasma_frequency_eV": 0.98, "highest_plasma_frequency_eV": 2.17, "resistivity_times_mean_free_path_along_best_axis_1e-16_ohm_m2": 27.1, "resistivity_times_mean_free_path_along_worst_axis_1e-16_ohm_m2": 103, "spin_polarisation_of_current_percent": 60}, "structure": {"cell": {"a": 9.206, "c": 3.664}, "sites": [["Mg", "1a", 0, 0, 0], ["Mg", "1d", "1/3", "2/3", 0.5], ["Co", "3j", 0.0963, 0.3905, 0], ["Co", "3j", 0.3873, 0.2138, 0], ["Co", "3k", 0.0503, 0.7663, 0.5], ["Co", "3k", 0.5491, 0.1259, 0.5], ["As", "1e", "2/3", "1/3", 0], ["As", "3j", 0.0841, 0.6291, 0], ["As", "3k", 0.2545, 0.0421, 0.5]], "relaxed_in": "r²SCAN", "starting_structure": "a calculated one from the Alexandria database"}, "ground_state": {"method": "r²SCAN", "program": "dft", "energy_above_hull_meV_per_atom": 82, "magnetic_order": "ferromagnetic"}, "notes_on_the_results": {"notes": ["The plasma frequency is 0.98 eV in the ab plane and 2.17 along c, with a root mean square of 1.49.", "The resistivity times λ is 103 × 10⁻¹⁶ Ω m² in the ab plane and 27.1 along c, with a harmonic mean of 53.3.", "The mean plasma frequency is 1.33 eV for the majority spin and 0.66 eV for the minority spin, which add in squares. In these sums the two spins have 0.18 and 0.05 states per eV and atom, with root-mean-square velocities of 2.20 and 2.10 × 10⁵ m/s. With one relaxation time, the current's spin polarisation is 60%, in favour of the majority spin.", "The remaining notes are on the crystal's structure and ground state.", "Another structure of this formula, one from the Materials Project in space group Pnma, lies 7 meV per atom below the crystal."]}, "run_times": {"this_property": ["r²SCAN single point with band energies, 5 runs (21 atoms, 504 k-points, spin-polarised): from 1.9 min (bands at 90 k-points) to 6.2 min (bands at 320 k-points) on 16 vCPUs (Intel Xeon), summing to 18 min.", "BoltzTraP2, band interpolation and Boltzmann transport, 3 runs (21 atoms, 17 bands): from 4 s (35 irreducible k-points) to 5 s (234 irreducible k-points) on 4 vCPUs (Intel Xeon), summing to 13 s.", "Together these used 4.7 vCPU-hours."]}}